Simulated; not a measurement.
{"formula": "Zr6NbAu", "space_group": "I4/mmm", "property": "orbital make-up of the electronic states", "method": {"name": "r²SCAN, with Löwdin's projections of the states", "program": "our DFT code", "known_error": "In our tests on 61 crystals, our DFT code and VASP agreed within 0.05 eV on a centre and 1 point on a share nine times in ten, but another choice of orbitals often changes a share by 10 to 60% of itself, and typically moves a centre by 0.1 eV, or by 0.3 for an early metal's d and 0.7 for a metal's p."}, "notes": ["Our DFT code projects the states on free atoms' orbitals, made orthogonal by Löwdin's method, and our own script averages over energy, so counts and shares are approximate.", "A shell's centre is the mean energy of the middle 80% of its filled states, over all its element's atoms, and its marks are the means around their 10% and 90% points. Its count includes its share of the bonds, so a formally empty shell has one too.", "Energies are from the Fermi level, and states are counted down to −12 eV, or −17 for Zr 4d and Nb 4d. A shell may have gaps between its marks, so its centre is a mean and needn't be a level. Weight in a distant band can pull a mark far out, and the centre too.", "Densities of states are of both spins, and are converged to about 5%, except beside narrow peaks and in dips. Those at the Fermi level are averaged over about 0.1 eV, so beside a steep edge they take in its tail.", "The rest of the states lies in shells that aren't named, such as most elements' outer s, or in no orbital, as between the atoms. Most metals' empty p shells aren't projected on, so their neighbours' counts and shares take in part of that weight.", "These states are calculated without spin–orbit coupling, which would split Au 5d."], "values": {"filled_shells": {"Zr 4d": {"electrons_per_atom": 3.1, "centre_eV": -1.3, "lower_mark_eV": -3.3, "upper_mark_eV": -0.3}, "Nb 4d": {"electrons_per_atom": 4.5, "centre_eV": -1.15, "lower_mark_eV": -3.2, "upper_mark_eV": -0.2}, "Au 5d": {"electrons_per_atom": 9.5, "centre_eV": -5.28, "lower_mark_eV": -5.4, "upper_mark_eV": -4.4}}, "states_at_the_fermi_level_per_eV_per_atom": 1.07, "mean_states_per_eV_per_atom_in_ranges_from_the_fermi_level": {"−1.5 to 0 eV": 1.31, "−0.3 to 0 eV": 1.28, "0 to 0.3 eV": 1.16, "0 to 1.5 eV": 0.98}, "shares_at_the_fermi_level_percent": {"Zr 4d": 64, "Nb 4d": 19, "Au 5d": 2, "the rest": 15}, "states_at_the_fermi_level_per_eV_per_atom_of_its_element": {"Zr 4d": 0.92, "Nb 4d": 1.62, "Au 5d": 0.14}}, "structure": {"cell": {"a": 4.755, "c": 15.19}, "sites": [["Zr", "4e", 0, 0, 0.241], ["Zr", "8g", 0, 0.5, 0.1141], ["Nb", "2a", 0, 0, 0], ["Au", "2b", 0, 0, 0.5]], "relaxed_in": "r²SCAN", "starting_structure": "a calculated one from the Alexandria database"}, "ground_state": {"method": "r²SCAN", "program": "our DFT code", "energy_above_hull_meV_per_atom": 103, "magnetic_order": "none"}, "notes_on_the_results": {"notes": ["Within 1.5 eV of the Fermi level the density of states, per eV and atom and averaged over about 0.1 eV, is highest (2.30) at −0.55 eV. It stays above half of that from −0.88 to −0.08 eV. Within 1.5 eV of the Fermi level it is lowest (0.64) at +0.70 eV."]}, "run_times": {"this_property": ["Our DFT code, r²SCAN single point with density of states (8 atoms, 8×8×8 k-mesh, 15×15×15 k-mesh for the density of states): 21 s on 16 vCPUs (AMD EPYC)."]}}